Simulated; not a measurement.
{"formula": "NaV3O6(SO4)2", "space_group": "R32", "property": "relaxed structure and formation energy", "method": {"name": "r²SCAN", "program": "dft", "known_error": "On oxides and halides in our tests, it missed measured formation enthalpies by 0.07 eV per atom and volumes by 1% on average. Its competing phases and elements may have used any of our builds. Put on one zero, their energies agreed within 0.13 meV per atom in nine of ten, but about one magnetic run in fifty ended in another state."}, "notes": ["The hull is built from a list of measured and predicted phases of these elements, in the same method. Most of those were relaxed by a learned potential and then loosely by DFT, which in a few left the potential's cell as it was.", "In our tests the cohesive energies of 22 transition metals missed by 0.4 eV per atom on average, and a compound carries its elements' errors in proportion.", "A label such as O1 counts that element's sites, in the structure's order.", "The formation energy is relative to bcc Na, bcc V, orthorhombic S₈ and O₂ molecules.", "Our list of phases has no other structure of this formula, so none was compared.", "The relaxed crystal is itself among the listed phases, one from the Materials Project.", "In our tests on thirteen oxides of pentavalent V, the gap in r²SCAN was from 13% narrower than the measured one to 30% wider, and more often wider."], "structure": {"cell": {"a": 6.954, "c": 17.558}, "sites": [["Na", "3a", 0, 0, 0], ["V", "9e", 0.4522, 0, 0.5], ["S", "6c", 0, 0, 0.3038], ["O", "6c", 0, 0, 0.3844], ["O", "18f", 0.0823, 0.5424, 0.8109], ["O", "18f", 0.1, 0.5444, 0.3942]], "relaxed_in": "r²SCAN", "before_relaxation": {"source": "a calculated one from the Materials Project", "space_group": "R32", "cell": {"a": 7.059, "c": 17.698}, "sites": [["Na", "3a", 0, 0, 0], ["V", "9e", 0.4584, 0, 0.5], ["S", "6c", 0, 0, 0.3044], ["O", "6c", 0, 0, 0.385], ["O", "18f", 0.0845, 0.5434, 0.8102], ["O", "18f", 0.1016, 0.5483, 0.3935]]}}, "values": {"formation_energy_eV_per_atom": -2.002, "energy_above_hull_meV_per_atom": 43, "cohesive_energy_eV_per_atom": 5.04, "band_gap_eV": 2.25, "gap_is_direct": false, "least_direct_gap_eV": 2.38, "density_g_per_cm3": 3.14, "volume_Å3_per_atom": 12.26, "magnetic_order": "none", "dimensions_of_bonding": 3, "is_polar": false, "nearest_neighbours_Å": {"S–O": 1.42, "V–O": 1.64, "Na–O": 2.82}, "neighbours": {"Na": "12 O (6 at 2.82 and 6 at 2.95 Å) [distorted NaO₁₂ icosahedron]", "V": "6 O (2 at 1.64, 2 at 1.97 and 2 at 2.09 Å, the nearest two 107° apart) [VO₆ octahedron, uneven bonds, angles 77 to 107°]", "S": "4 O (1 at 1.42 and 3 at 1.51 Å)", "O1": "1 S at 1.42 Å", "O2": "2 V at 1.64 and 2.09 Å (141° apart) and 1 Na at 2.95 Å", "O3": "1 S at 1.51 Å, 1 V at 1.97 Å (S–O–V 129°) and 1 Na at 2.82 Å"}, "shortest_distances_of_other_pairs_Å": {"V–V": 3.52, "Na–V": 3.56}, "lowest_mixture_of_other_formulas": [{"formula": "V2O3(SO4)2", "space_group": "P2_1/c", "share_of_atoms": 0.375, "formation_energy_eV_per_atom": -1.859, "structure_is_from": "the Materials Project"}, {"formula": "V2O5", "space_group": "P4/n", "share_of_atoms": 0.35, "formation_energy_eV_per_atom": -2.478, "structure_is_from": "our own calculations"}, {"formula": "Na2S2O7", "space_group": "P-1", "share_of_atoms": 0.275, "formation_energy_eV_per_atom": -1.748, "structure_is_from": "the Materials Project"}], "energy_above_that_mixture_meV_per_atom": 43}, "notes_on_the_results": {"notes": ["DFT reaches this structure both by itself and after a learned potential has taken the relaxation's first steps. No distortion of lower symmetry was looked for, except any that an order of spins or orbitals brings, so the crystal may be unstable against one.", "Through its 12 O, Na shares faces with 6 V, and corners with 6 S. Through its 6 O, V shares faces with 2 Na, and corners with 4 V (V–O–V 141°) and 2 S. Through its 4 O, S shares corners with 3 Na and 3 V.", "The V₂O₅ in the mixture lies 12 meV per atom below a measured form, which is in space group Pmmn (COD 2020756).", "No moments survive from a start with parallel spins.", "The band gap is indirect, from a point near k = (0.33, 0.33, 0.5) to the zone-boundary point k = (0, 0, 1.5). The least direct gap lies at the zone-boundary point k = (0, 0.5, 1). Here k is in the reciprocal axes of the conventional cell."]}, "run_times": {"relaxation_and_ground_state": ["r²SCAN single point, 3 runs (20 atoms): from 19 s (196 k-points) to 34 s (50 k-points, spin-polarised) on 4 vCPUs (Intel Xeon), summing to 85 s.", "r²SCAN relaxation (20 atoms, 50 k-points, 10 steps): 7 s on 16 vCPUs (AMD EPYC).", "r²SCAN relaxation, 2 runs (20 atoms): 11 s (50 k-points, 2 steps) and 13 s (3×3×3 k-mesh, 9 steps) on 4 vCPUs (Intel Xeon).", "r²SCAN single point with band energies, 2 runs (20 atoms, 50 k-points): 12 s (bands at 16 k-points) and 31 s (bands at 33 k-points) on 4 vCPUs (Intel Xeon).", "Together these used 12 vCPU-minutes."]}}